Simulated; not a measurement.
{"material": "amorphous Sc₀.₇La₀.₃O₁.₅ on GaN", "family": "amorphous insulators on GaN and silicon carbide", "design": {"channel": "GaN", "host": "Sc", "guest": "La", "share": 0.3, "nitrogen": 0}, "what": "one periodic stack of amorphous Sc₀.₇La₀.₃O₁.₅ and GaN(0001), with two interfaces", "formula": "Ga120La12Sc28H18N120O69", "method": "Quenched from the melt with the learned potential PET-MAD, and partly relaxed in r²SCAN with the channel's inner planes held. The barriers use this stack's line-up, HSE06 edges for the channel, and dielectric-dependent PBE0 edges for the vibrating glass. The channel is two mirrored halves, whose backs are capped with hydrogen and face each other across a gap.", "check_against_measurements": {"summary": "Barriers for holes were compared with 18 photoemission values from three groups, mostly of simple oxides on GaN. A change of insulator within one group's values was 0.63 eV off, against 1.03 eV for predicting no change, but among the metal oxides alone it was hardly better than predicting no change. Barriers for electrons failed the same check (1.6 eV off, no better than no change), and oxynitrides, the interface's own dipole and the other properties are unchecked.", "properties": {"barrier for holes": {"bar": "missed, with an error in a change of 0.63 eV, where 0.5 was allowed and predicting no change gives 1.03", "least_change_taken_as_resolved": "0.65 eV"}}, "failed": {"barrier for electrons": "an error in a change of 1.63 eV, against a bar of 0.50 and 1.60 for predicting no change"}}, "known_limit": "Against 12 measured cases on GaN and SiC, ten of this method's conduction edges were within about 0.8 eV, as often high as low. MgO's was about 3 eV too low, and that of an oxide of Al and Ti 1.5 eV too high. So a change in the barrier for electrons between insulators was no better than predicting none.", "caveats": ["By our own rule, a cell is partly crystallised if its cations' strongest Bragg peak is over half a perfect crystal's. Glassy ones have 0.15 to 0.4 of it, and some lie between.", "The hybrid's gaps of these glasses can miss those of real films by about 2 eV either way. Silica's is 9.9 eV against a measured 8.9 (Afanas'ev and Stesmans, 2000), and MgO's barriers on GaN are 2.3 eV for holes and 0.1 for electrons, against a measured 1.2 and 2.8 (Supardan and colleagues, 2019)."], "quench_ps": 13.8, "partly_crystallised": false, "strongest_bragg_peak_of_the_cations": 0.305, "barriers_ev": {"electrons": 1.388, "holes": 1.197}, "r2scan_gap_at_one_k_point_ev": 2.36, "largest_force_left_ev_angstrom": 0.028, "structure_from_learned_potential": {"lattice_angstrom": [[9.567, 5.524, 0.0], [-9.567, 5.524, 0.0], [0.0, 0.0, 45.457]], "sites_fractional": [["Ga", 0.9961, 0.493, 0.6178], ["Ga", 0.163, 0.8273, 0.6172], ["Ga", 0.9974, 0.9958, 0.6178], ["Ga", 0.1638, 0.3283, 0.6153], ["Ga", 0.3299, 0.659, 0.6166], ["Ga", 0.3294, 0.1597, 0.6159], ["Ga", 0.4977, 0.4949, 0.6177], ["Ga", 0.6657, 0.829, 0.6175], ["Ga", 0.4978, 0.9929, 0.6157], ["Ga", 0.6651, 0.3286, 0.6176], ["Ga", 0.8287, 0.6613, 0.6178], ["Ga", 0.8295, 0.1609, 0.619], ["N", 0.162, 0.6605, 0.6032], ["N", 0.33, 0.9931, 0.6028], ["N", 0.1633, 0.1605, 0.6027], ["N", 0.3331, 0.4955, 0.6024], ["N", 0.498, 0.8265, 0.603], ["N", 0.4981, 0.3277, 0.6032], ["N", 0.6639, 0.6617, 0.6035], ["N", 0.8323, 0.9974, 0.6035], ["N", 0.664, 0.1622, 0.6032], ["N", 0.8308, 0.4959, 0.6038], ["N", 0.9962, 0.8274, 0.6036], ["N", 0.995, 0.3273, 0.6033], ["Ga", 0.1659, 0.6658, 0.5602], ["Ga", 0.3328, 0.999, 0.5598], ["Ga", 0.166, 0.1655, 0.5598], ["Ga", 0.334, 0.4998, 0.5598], ["Ga", 0.5, 0.8322, 0.56], ["Ga", 0.5001, 0.3329, 0.5602], ["Ga", 0.6664, 0.6661, 0.5604], ["Ga", 0.8335, 0.0002, 0.5606], ["Ga", 0.6669, 0.1665, 0.5603], ["Ga", 0.8332, 0.4997, 0.5605], ["Ga", 0.9994, 0.8326, 0.5604], ["Ga", 0.9987, 0.3324, 0.5603], ["N", 0.0, 0.5, 0.546], ["N", 0.1667, 0.8333, 0.546], ["N", 0.0, 0.0, 0.546], ["N", 0.1667, 0.3333, 0.546], ["N", 0.3333, 0.6667, 0.546], ["N", 0.3333, 0.1667, 0.546], ["N", 0.5, 0.5, 0.546], ["N", 0.6667, 0.8333, 0.546], ["N", 0.5, 0.0, 0.546], ["N", 0.6667, 0.3333, 0.546], ["N", 0.8333, 0.6667, 0.546], ["N", 0.8333, 0.1667, 0.546], ["Ga", 0.0, 0.5, 0.503], ["Ga", 0.1667, 0.8333, 0.503], ["Ga", 0.0, 0.0, 0.503], ["Ga", 0.1667, 0.3333, 0.503], ["Ga", 0.3333, 0.6667, 0.503], ["Ga", 0.3333, 0.1667, 0.503], ["Ga", 0.5, 0.5, 0.503], ["Ga", 0.6667, 0.8333, 0.503], ["Ga", 0.5, 0.0, 0.503], ["Ga", 0.6667, 0.3333, 0.503], ["Ga", 0.8333, 0.6667, 0.503], ["Ga", 0.8333, 0.1667, 0.503], ["N", 0.1667, 0.6667, 0.4889], ["N", 0.3333, 1.0, 0.4889], ["N", 0.1667, 0.1667, 0.4889], ["N", 0.3333, 0.5, 0.4889], ["N", 0.5, 0.8333, 0.4889], ["N", 0.5, 0.3333, 0.4889], ["N", 0.6667, 0.6667, 0.4889], ["N", 0.8333, 1.0, 0.4889], ["N", 0.6667, 0.1667, 0.4889], ["N", 0.8333, 0.5, 0.4889], ["N", 0.0, 0.8333, 0.4889], ["N", 1.0, 0.3333, 0.4889], ["Ga", 0.1667, 0.6667, 0.4458], ["Ga", 0.3333, 1.0, 0.4458], ["Ga", 0.1667, 0.1667, 0.4458], ["Ga", 0.3333, 0.5, 0.4458], ["Ga", 0.5, 0.8333, 0.4458], ["Ga", 0.5, 0.3333, 0.4458], ["Ga", 0.6667, 0.6667, 0.4458], ["Ga", 0.8333, 1.0, 0.4458], ["Ga", 0.6667, 0.1667, 0.4458], ["Ga", 0.8333, 0.5, 0.4458], ["Ga", 0.0, 0.8333, 0.4458], ["Ga", 1.0, 0.3333, 0.4458], ["N", 0.0, 0.5, 0.4317], ["N", 0.1667, 0.8333, 0.4317], ["N", 0.0, 0.0, 0.4317], ["N", 0.1667, 0.3333, 0.4317], ["N", 0.3333, 0.6667, 0.4317], ["N", 0.3333, 0.1667, 0.4317], ["N", 0.5, 0.5, 0.4317], ["N", 0.6667, 0.8333, 0.4317], ["N", 0.5, 0.0, 0.4317], ["N", 0.6667, 0.3333, 0.4317], ["N", 0.8333, 0.6667, 0.4317], ["N", 0.8333, 0.1667, 0.4317], ["Ga", 0.0, 0.5, 0.3887], ["Ga", 0.1667, 0.8333, 0.3887], ["Ga", 0.0, 0.0, 0.3887], ["Ga", 0.1667, 0.3333, 0.3887], ["Ga", 0.3333, 0.6667, 0.3887], ["Ga", 0.3333, 0.1667, 0.3887], ["Ga", 0.5, 0.5, 0.3887], ["Ga", 0.6667, 0.8333, 0.3887], ["Ga", 0.5, 0.0, 0.3887], ["Ga", 0.6667, 0.3333, 0.3887], ["Ga", 0.8333, 0.6667, 0.3887], ["Ga", 0.8333, 0.1667, 0.3887], ["N", 0.1667, 0.6667, 0.3746], ["N", 0.3333, 1.0, 0.3746], ["N", 0.1667, 0.1667, 0.3746], ["N", 0.3333, 0.5, 0.3746], ["N", 0.5, 0.8333, 0.3746], ["N", 0.5, 0.3333, 0.3746], ["N", 0.6667, 0.6667, 0.3746], ["N", 0.8333, 1.0, 0.3746], ["N", 0.6667, 0.1667, 0.3746], ["N", 0.8333, 0.5, 0.3746], ["N", 0.0, 0.8333, 0.3746], ["N", 1.0, 0.3333, 0.3746], ["H", 0.3333, 1.0, 0.3522], ["H", 0.1667, 0.1667, 0.3522], ["H", 0.3333, 0.5, 0.3522], ["H", 0.5, 0.8333, 0.3522], ["H", 0.6667, 0.6667, 0.3522], ["H", 0.6667, 0.1667, 0.3522], ["H", 0.8333, 0.5, 0.3522], ["H", 0.0, 0.8333, 0.3522], ["H", 1.0, 0.3333, 0.3522], ["Ga", 0.0025, 0.5049, 0.9998], ["Ga", 0.1706, 0.837, 0.9997], ["Ga", 0.0042, 0.0073, 0.9989], ["Ga", 0.1717, 0.3366, 0.0001], ["Ga", 0.3354, 0.6725, 0.0024], ["Ga", 0.3376, 0.167, 0.9988], ["Ga", 0.5041, 0.5055, 0.9996], ["Ga", 0.6727, 0.8389, 0.0008], ["Ga", 0.5051, 0.0054, 0.0024], ["Ga", 0.6731, 0.3405, 0.9974], ["Ga", 0.8371, 0.6706, 0.0027], ["Ga", 0.84, 0.1737, 0.9998], ["N", 0.1676, 0.671, 0.0145], ["N", 0.3362, 0.0025, 0.0143], ["N", 0.1721, 0.1703, 0.0134], ["N", 0.337, 0.5037, 0.0142], ["N", 0.5046, 0.8375, 0.015], ["N", 0.504, 0.337, 0.0125], ["N", 0.6684, 0.6704, 0.0145], ["N", 0.8384, 0.0062, 0.0139], ["N", 0.6732, 0.1746, 0.0138], ["N", 0.8369, 0.5033, 0.0146], ["N", 0.0056, 0.8412, 0.0141], ["N", 0.0058, 0.3381, 0.0139], ["Ga", 0.1661, 0.6671, 0.0573], ["Ga", 0.3332, 0.0003, 0.0572], ["Ga", 0.1675, 0.1669, 0.0567], ["Ga", 0.3339, 0.5, 0.0573], ["Ga", 0.5009, 0.8339, 0.0578], ["Ga", 0.501, 0.3337, 0.0562], ["Ga", 0.6663, 0.6668, 0.0574], ["Ga", 0.8344, 0.0011, 0.057], ["Ga", 0.6683, 0.1687, 0.0569], ["Ga", 0.8335, 0.4995, 0.0572], ["Ga", 0.0014, 0.835, 0.0571], ["Ga", 0.0009, 0.334, 0.057], ["N", 0.0, 0.5, 0.0712], ["N", 0.1667, 0.8333, 0.0712], ["N", 0.0, 0.0, 0.0712], ["N", 0.1667, 0.3333, 0.0712], ["N", 0.3333, 0.6667, 0.0712], ["N", 0.3333, 0.1667, 0.0712], ["N", 0.5, 0.5, 0.0712], ["N", 0.6667, 0.8333, 0.0712], ["N", 0.5, 0.0, 0.0712], ["N", 0.6667, 0.3333, 0.0712], ["N", 0.8333, 0.6667, 0.0712], ["N", 0.8333, 0.1667, 0.0712], ["Ga", 0.0, 0.5, 0.1143], ["Ga", 0.1667, 0.8333, 0.1143], ["Ga", 0.0, 0.0, 0.1143], ["Ga", 0.1667, 0.3333, 0.1143], ["Ga", 0.3333, 0.6667, 0.1143], ["Ga", 0.3333, 0.1667, 0.1143], ["Ga", 0.5, 0.5, 0.1143], ["Ga", 0.6667, 0.8333, 0.1143], ["Ga", 0.5, 0.0, 0.1143], ["Ga", 0.6667, 0.3333, 0.1143], ["Ga", 0.8333, 0.6667, 0.1143], ["Ga", 0.8333, 0.1667, 0.1143], ["N", 0.1667, 0.6667, 0.1284], ["N", 0.3333, 1.0, 0.1284], ["N", 0.1667, 0.1667, 0.1284], ["N", 0.3333, 0.5, 0.1284], ["N", 0.5, 0.8333, 0.1284], ["N", 0.5, 0.3333, 0.1284], ["N", 0.6667, 0.6667, 0.1284], ["N", 0.8333, 1.0, 0.1284], ["N", 0.6667, 0.1667, 0.1284], ["N", 0.8333, 0.5, 0.1284], ["N", 0.0, 0.8333, 0.1284], ["N", 1.0, 0.3333, 0.1284], ["Ga", 0.1667, 0.6667, 0.1714], ["Ga", 0.3333, 1.0, 0.1714], ["Ga", 0.1667, 0.1667, 0.1714], ["Ga", 0.3333, 0.5, 0.1714], ["Ga", 0.5, 0.8333, 0.1714], ["Ga", 0.5, 0.3333, 0.1714], ["Ga", 0.6667, 0.6667, 0.1714], ["Ga", 0.8333, 1.0, 0.1714], ["Ga", 0.6667, 0.1667, 0.1714], ["Ga", 0.8333, 0.5, 0.1714], ["Ga", 0.0, 0.8333, 0.1714], ["Ga", 1.0, 0.3333, 0.1714], ["N", 0.0, 0.5, 0.1855], ["N", 0.1667, 0.8333, 0.1855], ["N", 0.0, 0.0, 0.1855], ["N", 0.1667, 0.3333, 0.1855], ["N", 0.3333, 0.6667, 0.1855], ["N", 0.3333, 0.1667, 0.1855], ["N", 0.5, 0.5, 0.1855], ["N", 0.6667, 0.8333, 0.1855], ["N", 0.5, 0.0, 0.1855], ["N", 0.6667, 0.3333, 0.1855], ["N", 0.8333, 0.6667, 0.1855], ["N", 0.8333, 0.1667, 0.1855], ["Ga", 0.0, 0.5, 0.2285], ["Ga", 0.1667, 0.8333, 0.2285], ["Ga", 0.0, 0.0, 0.2285], ["Ga", 0.1667, 0.3333, 0.2285], ["Ga", 0.3333, 0.6667, 0.2285], ["Ga", 0.3333, 0.1667, 0.2285], ["Ga", 0.5, 0.5, 0.2285], ["Ga", 0.6667, 0.8333, 0.2285], ["Ga", 0.5, 0.0, 0.2285], ["Ga", 0.6667, 0.3333, 0.2285], ["Ga", 0.8333, 0.6667, 0.2285], ["Ga", 0.8333, 0.1667, 0.2285], ["N", 0.1667, 0.6667, 0.2426], ["N", 0.3333, 1.0, 0.2426], ["N", 0.1667, 0.1667, 0.2426], ["N", 0.3333, 0.5, 0.2426], ["N", 0.5, 0.8333, 0.2426], ["N", 0.5, 0.3333, 0.2426], ["N", 0.6667, 0.6667, 0.2426], ["N", 0.8333, 1.0, 0.2426], ["N", 0.6667, 0.1667, 0.2426], ["N", 0.8333, 0.5, 0.2426], ["N", 0.0, 0.8333, 0.2426], ["N", 1.0, 0.3333, 0.2426], ["H", 0.3333, 1.0, 0.2651], ["H", 0.1667, 0.1667, 0.2651], ["H", 0.3333, 0.5, 0.2651], ["H", 0.5, 0.8333, 0.2651], ["H", 0.6667, 0.6667, 0.2651], ["H", 0.6667, 0.1667, 0.2651], ["H", 0.8333, 0.5, 0.2651], ["H", 0.0, 0.8333, 0.2651], ["H", 1.0, 0.3333, 0.2651], ["Sc", 0.1555, 0.9859, 0.6847], ["O", 0.1964, 0.0213, 0.8281], ["O", 0.5137, 0.0131, 0.9618], ["O", 0.2267, 0.2529, 0.9016], ["O", 0.7067, 0.1623, 0.9073], ["O", 0.5055, 0.356, 0.9065], ["O", 0.3181, 0.8132, 0.7603], ["Sc", 0.3621, 0.1907, 0.7345], ["Sc", 0.116, 0.2838, 0.7372], ["Sc", 0.3181, 0.9411, 0.8464], ["La", 0.4003, 0.4438, 0.8701], ["O", 0.186, 0.3406, 0.9584], ["Sc", 0.5007, 0.1514, 0.6786], ["O", 0.703, 0.3688, 0.9575], ["O", 0.1758, 0.3369, 0.6554], ["O", 0.7992, 0.4394, 0.8969], ["O", 0.0006, 0.9785, 0.6584], ["Sc", 0.4744, 0.9757, 0.7374], ["O", 0.3529, 0.3287, 0.7623], ["Sc", 0.9994, 0.8408, 0.9427], ["Sc", 0.8264, 0.7778, 0.8642], ["O", 0.9799, 0.4642, 0.8305], ["O", 0.8189, 0.652, 0.6598], ["O", 0.4841, 0.3055, 0.703], ["La", 0.4448, 0.5642, 0.7456], ["O", 0.8452, 0.687, 0.9626], ["O", 0.8281, 0.4888, 0.708], ["La", 0.0413, 0.1087, 0.8302], ["O", 0.6842, 0.8389, 0.6578], ["O", 0.5032, 0.5183, 0.9577], ["O", 0.2585, 0.5535, 0.8582], ["O", 0.0101, 0.4956, 0.9593], ["O", 0.4901, 0.98, 0.6569], ["O", 0.9859, 0.4798, 0.6593], ["O", 0.9301, 0.7779, 0.902], ["O", 0.4843, 0.8414, 0.7087], ["O", 0.7276, 0.2241, 0.831], ["Sc", 0.665, 0.0143, 0.9403], ["Sc", 0.6531, 0.4862, 0.6853], ["La", 0.0189, 0.7813, 0.8022], ["O", 0.0083, 0.1401, 0.7735], ["O", 0.6498, 0.5845, 0.7229], ["Sc", 0.8425, 0.3447, 0.9334], ["O", 0.2478, 0.7965, 0.8859], ["La", 0.3557, 0.9772, 0.9259], ["O", 0.4718, 0.1392, 0.7617], ["O", 0.1867, 0.1559, 0.7118], ["O", 0.4587, 0.0463, 0.8146], ["O", 0.6372, 0.6591, 0.881], ["Sc", 0.6289, 0.1605, 0.7905], ["Sc", 0.322, 0.3217, 0.6783], ["O", 0.5269, 0.8631, 0.9111], ["Sc", 0.8296, 0.3079, 0.6877], ["Sc", 0.7807, 0.432, 0.8249], ["O", 0.7921, 0.9425, 0.7124], ["La", 0.0314, 0.5753, 0.8735], ["O", 0.3405, 0.1612, 0.9577], ["O", 0.026, 0.3866, 0.9089], ["O", 0.1823, 0.4741, 0.7587], ["O", 0.0047, 0.0113, 0.9575], ["Sc", 0.9877, 0.6525, 0.6835], ["O", 0.1696, 0.8459, 0.9583], ["O", 0.6685, 0.8486, 0.9599], ["La", 0.1898, 0.4909, 0.811], ["O", 0.9994, 0.3271, 0.7098], ["Sc", 0.8394, 0.8366, 0.6825], ["O", 0.4494, 0.0801, 0.8783], ["Sc", 0.3297, 0.8086, 0.68], ["O", 0.3224, 0.1472, 0.6572], ["O", 0.644, 0.1376, 0.707], ["O", 0.3408, 0.0051, 0.7075], ["Sc", 0.1754, 0.4991, 0.9392], ["O", 0.8058, 0.1537, 0.6594], ["La", 0.7083, 0.5595, 0.9241], ["O", 0.5751, 0.3661, 0.8447], ["O", 0.8277, 0.733, 0.7699], ["O", 0.162, 0.8224, 0.6587], ["O", 0.264, 0.322, 0.828], ["O", 0.4211, 0.653, 0.7923], ["Sc", 0.4937, 0.695, 0.9399], ["O", 0.8875, 0.0281, 0.8738], ["Sc", 0.4218, 0.8308, 0.7996], ["Sc", 0.3842, 0.7295, 0.8793], ["O", 0.1587, 0.6514, 0.7038], ["O", 0.8435, 0.177, 0.9582], ["O", 0.3535, 0.565, 0.9109], ["O", 0.3308, 0.6732, 0.9616], ["O", 0.6658, 0.3238, 0.6592], ["Sc", 0.6648, 0.9777, 0.6843], ["O", 0.2879, 0.4397, 0.7087], ["O", 0.3078, 0.648, 0.6568], ["O", 0.994, 0.8178, 0.7046], ["O", 0.6137, 0.983, 0.7738], ["O", 0.9878, 0.6128, 0.7661], ["Sc", 0.1538, 0.6341, 0.747], ["O", 0.2249, 0.7645, 0.8203], ["O", 0.7016, 0.3887, 0.7843], ["O", 0.8818, 0.642, 0.8428], ["La", 0.008, 0.1591, 0.9178], ["Sc", 0.6007, 0.2796, 0.8819], ["Sc", 0.1564, 0.4755, 0.6813], ["O", 0.4858, 0.8523, 0.8454], ["La", 0.6803, 0.0404, 0.8632], ["O", 0.4977, 0.4744, 0.6581], ["Sc", 0.7912, 0.5549, 0.7503], ["La", 0.4039, 0.2425, 0.8063], ["O", 0.886, 0.8847, 0.8234], ["Sc", 0.3528, 0.322, 0.9375], ["La", 0.8106, 0.9301, 0.7619]]}, "structure_after_r2scan": {"lattice_angstrom": [[9.567, 5.524, 0.0], [-9.567, 5.524, 0.0], [0.0, 0.0, 45.457]], "sites_fractional": [["Ga", 0.9955, 0.494, 0.6177], ["Ga", 0.1631, 0.8286, 0.6173], ["Ga", 0.9965, 0.9961, 0.6184], ["Ga", 0.1634, 0.3295, 0.6153], ["Ga", 0.3297, 0.6602, 0.6168], ["Ga", 0.3291, 0.1608, 0.616], ["Ga", 0.4974, 0.4959, 0.6173], ["Ga", 0.6657, 0.8301, 0.6181], ["Ga", 0.4977, 0.9939, 0.616], ["Ga", 0.6648, 0.3295, 0.6175], ["Ga", 0.8288, 0.6628, 0.6178], ["Ga", 0.829, 0.1618, 0.6193], ["N", 0.1619, 0.6616, 0.6032], ["N", 0.3301, 0.9942, 0.6029], ["N", 0.1626, 0.1611, 0.6029], ["N", 0.3325, 0.4967, 0.6024], ["N", 0.4981, 0.8276, 0.6033], ["N", 0.4978, 0.3284, 0.6031], ["N", 0.664, 0.6633, 0.6035], ["N", 0.832, 0.9982, 0.6038], ["N", 0.6639, 0.163, 0.6033], ["N", 0.8304, 0.4971, 0.6037], ["N", 0.9964, 0.8288, 0.6037], ["N", 0.9945, 0.3281, 0.6034], ["Ga", 0.1658, 0.666, 0.5604], ["Ga", 0.3329, 0.9991, 0.56], ["Ga", 0.1657, 0.1655, 0.5601], ["Ga", 0.3338, 0.5, 0.5599], ["Ga", 0.5001, 0.8324, 0.5603], ["Ga", 0.5001, 0.333, 0.5603], ["Ga", 0.6665, 0.6665, 0.5605], ["Ga", 0.8335, 0.0003, 0.5608], ["Ga", 0.6669, 0.1666, 0.5604], ["Ga", 0.8331, 0.4999, 0.5605], ["Ga", 0.9995, 0.8329, 0.5606], ["Ga", 0.9986, 0.3324, 0.5604], ["N", 0.0, 0.5, 0.546], ["N", 0.1667, 0.8333, 0.546], ["N", 0.0, 0.0, 0.546], ["N", 0.1667, 0.3333, 0.546], ["N", 0.3333, 0.6667, 0.546], ["N", 0.3333, 0.1667, 0.546], ["N", 0.5, 0.5, 0.546], ["N", 0.6667, 0.8333, 0.546], ["N", 0.5, 0.0, 0.546], ["N", 0.6667, 0.3333, 0.546], ["N", 0.8333, 0.6667, 0.546], ["N", 0.8333, 0.1667, 0.546], ["Ga", 0.0, 0.5, 0.503], ["Ga", 0.1667, 0.8333, 0.503], ["Ga", 0.0, 0.0, 0.503], ["Ga", 0.1667, 0.3333, 0.503], ["Ga", 0.3333, 0.6667, 0.503], ["Ga", 0.3333, 0.1667, 0.503], ["Ga", 0.5, 0.5, 0.503], ["Ga", 0.6667, 0.8333, 0.503], ["Ga", 0.5, 0.0, 0.503], ["Ga", 0.6667, 0.3333, 0.503], ["Ga", 0.8333, 0.6667, 0.503], ["Ga", 0.8333, 0.1667, 0.503], ["N", 0.1667, 0.6667, 0.4889], ["N", 0.3333, 1.0, 0.4889], ["N", 0.1667, 0.1667, 0.4889], ["N", 0.3333, 0.5, 0.4889], ["N", 0.5, 0.8333, 0.4889], ["N", 0.5, 0.3333, 0.4889], ["N", 0.6667, 0.6667, 0.4889], ["N", 0.8333, 1.0, 0.4889], ["N", 0.6667, 0.1667, 0.4889], ["N", 0.8333, 0.5, 0.4889], ["N", 0.0, 0.8333, 0.4889], ["N", 1.0, 0.3333, 0.4889], ["Ga", 0.1667, 0.6667, 0.4458], ["Ga", 0.3333, 1.0, 0.4458], ["Ga", 0.1667, 0.1667, 0.4458], ["Ga", 0.3333, 0.5, 0.4458], ["Ga", 0.5, 0.8333, 0.4458], ["Ga", 0.5, 0.3333, 0.4458], ["Ga", 0.6667, 0.6667, 0.4458], ["Ga", 0.8333, 1.0, 0.4458], ["Ga", 0.6667, 0.1667, 0.4458], ["Ga", 0.8333, 0.5, 0.4458], ["Ga", 0.0, 0.8333, 0.4458], ["Ga", 1.0, 0.3333, 0.4458], ["N", 0.0, 0.5, 0.4317], ["N", 0.1667, 0.8333, 0.4317], ["N", 0.0, 0.0, 0.4317], ["N", 0.1667, 0.3333, 0.4317], ["N", 0.3333, 0.6667, 0.4317], ["N", 0.3333, 0.1667, 0.4317], ["N", 0.5, 0.5, 0.4317], ["N", 0.6667, 0.8333, 0.4317], ["N", 0.5, 0.0, 0.4317], ["N", 0.6667, 0.3333, 0.4317], ["N", 0.8333, 0.6667, 0.4317], ["N", 0.8333, 0.1667, 0.4317], ["Ga", 0.0, 0.5, 0.3887], ["Ga", 0.1667, 0.8333, 0.3887], ["Ga", 0.0, 0.0, 0.3887], ["Ga", 0.1667, 0.3333, 0.3887], ["Ga", 0.3333, 0.6667, 0.3887], ["Ga", 0.3333, 0.1667, 0.3887], ["Ga", 0.5, 0.5, 0.3887], ["Ga", 0.6667, 0.8333, 0.3887], ["Ga", 0.5, 0.0, 0.3887], ["Ga", 0.6667, 0.3333, 0.3887], ["Ga", 0.8333, 0.6667, 0.3887], ["Ga", 0.8333, 0.1667, 0.3887], ["N", 0.1667, 0.6667, 0.3746], ["N", 0.3333, 1.0, 0.3746], ["N", 0.1667, 0.1667, 0.3746], ["N", 0.3333, 0.5, 0.3746], ["N", 0.5, 0.8333, 0.3746], ["N", 0.5, 0.3333, 0.3746], ["N", 0.6667, 0.6667, 0.3746], ["N", 0.8333, 1.0, 0.3746], ["N", 0.6667, 0.1667, 0.3746], ["N", 0.8333, 0.5, 0.3746], ["N", 0.0, 0.8333, 0.3746], ["N", 1.0, 0.3333, 0.3746], ["H", 0.3333, 1.0, 0.3522], ["H", 0.1667, 0.1667, 0.3522], ["H", 0.3333, 0.5, 0.3522], ["H", 0.5, 0.8333, 0.3522], ["H", 0.6667, 0.6667, 0.3522], ["H", 0.6667, 0.1667, 0.3522], ["H", 0.8333, 0.5, 0.3522], ["H", 0.0, 0.8333, 0.3522], ["H", 1.0, 0.3333, 0.3522], ["Ga", 0.0013, 0.5046, 0.9999], ["Ga", 0.1697, 0.8371, 0.9992], ["Ga", 0.0025, 0.0068, 0.9983], ["Ga", 0.1703, 0.3368, 0.9997], ["Ga", 0.3354, 0.6726, 0.0021], ["Ga", 0.336, 0.1677, 0.9984], ["Ga", 0.5027, 0.5051, 0.9989], ["Ga", 0.6713, 0.8377, 0.0009], ["Ga", 0.5044, 0.0061, 0.0023], ["Ga", 0.672, 0.3399, 0.9972], ["Ga", 0.8361, 0.6702, 0.0021], ["Ga", 0.8393, 0.1741, 0.0005], ["N", 0.1675, 0.6714, 0.0143], ["N", 0.3351, 0.0031, 0.014], ["N", 0.1703, 0.1702, 0.0131], ["N", 0.3364, 0.5035, 0.0141], ["N", 0.5041, 0.8381, 0.015], ["N", 0.503, 0.3371, 0.0123], ["N", 0.6674, 0.6694, 0.0143], ["N", 0.8374, 0.0053, 0.0139], ["N", 0.6723, 0.1749, 0.0141], ["N", 0.8357, 0.5031, 0.0145], ["N", 0.0046, 0.841, 0.0138], ["N", 0.0058, 0.3388, 0.0142], ["Ga", 0.1661, 0.6673, 0.0571], ["Ga", 0.3329, 0.0004, 0.057], ["Ga", 0.1671, 0.1669, 0.0564], ["Ga", 0.3338, 0.4999, 0.057], ["Ga", 0.5007, 0.834, 0.0576], ["Ga", 0.5008, 0.3338, 0.056], ["Ga", 0.6661, 0.6666, 0.0572], ["Ga", 0.8344, 0.0009, 0.0569], ["Ga", 0.668, 0.1688, 0.0569], ["Ga", 0.8333, 0.4996, 0.057], ["Ga", 0.0012, 0.8351, 0.0568], ["Ga", 0.0011, 0.3342, 0.057], ["N", 0.0, 0.5, 0.0712], ["N", 0.1667, 0.8333, 0.0712], ["N", 0.0, 0.0, 0.0712], ["N", 0.1667, 0.3333, 0.0712], ["N", 0.3333, 0.6667, 0.0712], ["N", 0.3333, 0.1667, 0.0712], ["N", 0.5, 0.5, 0.0712], ["N", 0.6667, 0.8333, 0.0712], ["N", 0.5, 0.0, 0.0712], ["N", 0.6667, 0.3333, 0.0712], ["N", 0.8333, 0.6667, 0.0712], ["N", 0.8333, 0.1667, 0.0712], ["Ga", 0.0, 0.5, 0.1143], ["Ga", 0.1667, 0.8333, 0.1143], ["Ga", 0.0, 0.0, 0.1143], ["Ga", 0.1667, 0.3333, 0.1143], ["Ga", 0.3333, 0.6667, 0.1143], ["Ga", 0.3333, 0.1667, 0.1143], ["Ga", 0.5, 0.5, 0.1143], ["Ga", 0.6667, 0.8333, 0.1143], ["Ga", 0.5, 0.0, 0.1143], ["Ga", 0.6667, 0.3333, 0.1143], ["Ga", 0.8333, 0.6667, 0.1143], ["Ga", 0.8333, 0.1667, 0.1143], ["N", 0.1667, 0.6667, 0.1284], ["N", 0.3333, 1.0, 0.1284], ["N", 0.1667, 0.1667, 0.1284], ["N", 0.3333, 0.5, 0.1284], ["N", 0.5, 0.8333, 0.1284], ["N", 0.5, 0.3333, 0.1284], ["N", 0.6667, 0.6667, 0.1284], ["N", 0.8333, 1.0, 0.1284], ["N", 0.6667, 0.1667, 0.1284], ["N", 0.8333, 0.5, 0.1284], ["N", 0.0, 0.8333, 0.1284], ["N", 1.0, 0.3333, 0.1284], ["Ga", 0.1667, 0.6667, 0.1714], ["Ga", 0.3333, 1.0, 0.1714], ["Ga", 0.1667, 0.1667, 0.1714], ["Ga", 0.3333, 0.5, 0.1714], ["Ga", 0.5, 0.8333, 0.1714], ["Ga", 0.5, 0.3333, 0.1714], ["Ga", 0.6667, 0.6667, 0.1714], ["Ga", 0.8333, 1.0, 0.1714], ["Ga", 0.6667, 0.1667, 0.1714], ["Ga", 0.8333, 0.5, 0.1714], ["Ga", 0.0, 0.8333, 0.1714], ["Ga", 1.0, 0.3333, 0.1714], ["N", 0.0, 0.5, 0.1855], ["N", 0.1667, 0.8333, 0.1855], ["N", 0.0, 0.0, 0.1855], ["N", 0.1667, 0.3333, 0.1855], ["N", 0.3333, 0.6667, 0.1855], ["N", 0.3333, 0.1667, 0.1855], ["N", 0.5, 0.5, 0.1855], ["N", 0.6667, 0.8333, 0.1855], ["N", 0.5, 0.0, 0.1855], ["N", 0.6667, 0.3333, 0.1855], ["N", 0.8333, 0.6667, 0.1855], ["N", 0.8333, 0.1667, 0.1855], ["Ga", 0.0, 0.5, 0.2285], ["Ga", 0.1667, 0.8333, 0.2285], ["Ga", 0.0, 0.0, 0.2285], ["Ga", 0.1667, 0.3333, 0.2285], ["Ga", 0.3333, 0.6667, 0.2285], ["Ga", 0.3333, 0.1667, 0.2285], ["Ga", 0.5, 0.5, 0.2285], ["Ga", 0.6667, 0.8333, 0.2285], ["Ga", 0.5, 0.0, 0.2285], ["Ga", 0.6667, 0.3333, 0.2285], ["Ga", 0.8333, 0.6667, 0.2285], ["Ga", 0.8333, 0.1667, 0.2285], ["N", 0.1667, 0.6667, 0.2426], ["N", 0.3333, 1.0, 0.2426], ["N", 0.1667, 0.1667, 0.2426], ["N", 0.3333, 0.5, 0.2426], ["N", 0.5, 0.8333, 0.2426], ["N", 0.5, 0.3333, 0.2426], ["N", 0.6667, 0.6667, 0.2426], ["N", 0.8333, 1.0, 0.2426], ["N", 0.6667, 0.1667, 0.2426], ["N", 0.8333, 0.5, 0.2426], ["N", 0.0, 0.8333, 0.2426], ["N", 1.0, 0.3333, 0.2426], ["H", 0.3333, 1.0, 0.2651], ["H", 0.1667, 0.1667, 0.2651], ["H", 0.3333, 0.5, 0.2651], ["H", 0.5, 0.8333, 0.2651], ["H", 0.6667, 0.6667, 0.2651], ["H", 0.6667, 0.1667, 0.2651], ["H", 0.8333, 0.5, 0.2651], ["H", 0.0, 0.8333, 0.2651], ["H", 1.0, 0.3333, 0.2651], ["Sc", 0.1526, 0.9891, 0.6847], ["O", 0.1914, 0.0286, 0.8298], ["O", 0.5148, 0.0172, 0.9618], ["O", 0.2159, 0.2546, 0.9004], ["O", 0.737, 0.154, 0.9082], ["O", 0.4954, 0.3559, 0.9044], ["O", 0.3162, 0.8248, 0.7604], ["Sc", 0.3615, 0.1971, 0.7339], ["Sc", 0.1198, 0.2918, 0.7378], ["Sc", 0.3132, 0.9474, 0.8471], ["La", 0.3915, 0.45, 0.8698], ["O", 0.1826, 0.3424, 0.958], ["Sc", 0.4996, 0.1545, 0.6785], ["O", 0.697, 0.3634, 0.9572], ["O", 0.1747, 0.3395, 0.6553], ["O", 0.7853, 0.4285, 0.8958], ["O", 0.9961, 0.9768, 0.6588], ["Sc", 0.4758, 0.985, 0.7376], ["O", 0.3476, 0.3366, 0.7607], ["Sc", 0.9955, 0.8375, 0.9419], ["Sc", 0.8195, 0.7875, 0.8659], ["O", 0.9708, 0.4724, 0.8292], ["O", 0.8192, 0.6544, 0.6595], ["O", 0.485, 0.3105, 0.7026], ["La", 0.4459, 0.5819, 0.7441], ["O", 0.8432, 0.6846, 0.9621], ["O", 0.8271, 0.4925, 0.7077], ["La", 0.0381, 0.113, 0.833], ["O", 0.6832, 0.8405, 0.6583], ["O", 0.4989, 0.516, 0.957], ["O", 0.2459, 0.5619, 0.8581], ["O", 0.0056, 0.4947, 0.9596], ["O", 0.4891, 0.982, 0.6572], ["O", 0.9843, 0.482, 0.6591], ["O", 0.9229, 0.7682, 0.9016], ["O", 0.4824, 0.8437, 0.7098], ["O", 0.7043, 0.2412, 0.8362], ["Sc", 0.6648, 0.0103, 0.9413], ["Sc", 0.6524, 0.4893, 0.6848], ["La", 0.0133, 0.7882, 0.8027], ["O", 0.0091, 0.1499, 0.7732], ["O", 0.6539, 0.5988, 0.7207], ["Sc", 0.839, 0.3418, 0.9331], ["O", 0.2399, 0.8043, 0.8865], ["La", 0.3576, 0.9871, 0.9265], ["O", 0.4702, 0.1481, 0.7618], ["O", 0.1874, 0.162, 0.7113], ["O", 0.4498, 0.054, 0.815], ["O", 0.6319, 0.6661, 0.884], ["Sc", 0.6206, 0.1717, 0.7918], ["Sc", 0.3212, 0.3254, 0.6782], ["O", 0.5215, 0.8667, 0.9112], ["Sc", 0.8289, 0.3105, 0.6881], ["Sc", 0.7751, 0.4475, 0.8242], ["O", 0.7876, 0.943, 0.7135], ["La", 0.0239, 0.5797, 0.8734], ["O", 0.3368, 0.1647, 0.9574], ["O", 0.024, 0.395, 0.9087], ["O", 0.1817, 0.4855, 0.7579], ["O", 0.0003, 0.0084, 0.9569], ["Sc", 0.9869, 0.6545, 0.6833], ["O", 0.1677, 0.8471, 0.958], ["O", 0.6648, 0.8437, 0.96], ["La", 0.1843, 0.5015, 0.8103], ["O", 0.9994, 0.3305, 0.7096], ["Sc", 0.8341, 0.8341, 0.6842], ["O", 0.4585, 0.0843, 0.8791], ["Sc", 0.3289, 0.8113, 0.6805], ["O", 0.3211, 0.1494, 0.6571], ["O", 0.6422, 0.1405, 0.707], ["O", 0.3413, 0.011, 0.7077], ["Sc", 0.1721, 0.5023, 0.9391], ["O", 0.8043, 0.1557, 0.6595], ["La", 0.7017, 0.5525, 0.9237], ["O", 0.5563, 0.3812, 0.8424], ["O", 0.8228, 0.7397, 0.7697], ["O", 0.1619, 0.8255, 0.6588], ["O", 0.2534, 0.3315, 0.8274], ["O", 0.4207, 0.6664, 0.7911], ["Sc", 0.493, 0.6939, 0.9383], ["O", 0.8797, 0.0123, 0.8756], ["Sc", 0.4179, 0.8417, 0.7996], ["Sc", 0.3741, 0.7353, 0.8798], ["O", 0.158, 0.6547, 0.7036], ["O", 0.842, 0.1777, 0.9595], ["O", 0.3457, 0.5679, 0.9103], ["O", 0.3328, 0.6717, 0.9616], ["O", 0.6647, 0.3253, 0.659], ["Sc", 0.6651, 0.9799, 0.6849], ["O", 0.2889, 0.4469, 0.7081], ["O", 0.3078, 0.6517, 0.6569], ["O", 0.9943, 0.8191, 0.7048], ["O", 0.612, 0.9973, 0.7755], ["O", 0.9861, 0.6238, 0.7659], ["Sc", 0.1531, 0.6459, 0.7469], ["O", 0.2193, 0.7736, 0.8204], ["O", 0.7002, 0.3972, 0.7838], ["O", 0.8721, 0.65, 0.8428], ["La", 0.9971, 0.1599, 0.9182], ["Sc", 0.5937, 0.288, 0.8762], ["Sc", 0.1546, 0.4779, 0.6812], ["O", 0.4761, 0.8581, 0.8459], ["La", 0.6729, 0.0415, 0.8644], ["O", 0.4964, 0.4757, 0.6575], ["Sc", 0.7913, 0.5651, 0.7495], ["La", 0.3907, 0.2498, 0.8051], ["O", 0.8803, 0.896, 0.8222], ["Sc", 0.3465, 0.3227, 0.9362], ["La", 0.8084, 0.9402, 0.7639]]}, "definitions": "The barrier for holes is the channel's valence edge less the insulator's, and that for electrons is the insulator's conduction edge less the channel's. By our own rule, the glass's valence edge passes over one filled level for every 20 anions, which in oxides usually puts it 0.2 to 0.7 eV under the highest, and with nitrogen can put it further. Its conduction edge passes over up to as many empty levels that are spread over fewer than ten atoms.", "run_times": ["r²SCAN and HSE06 on the channel's crystal (4 atoms): 11 s on 16 vCPUs (Intel Xeon).", "melt, quench and vibrations of the glass with PET-MAD, 6 runs (100 atoms): 1,862 to 2,457 s each on 4 vCPUs (AMD EPYC).", "r²SCAN relaxation of the glass in the DFT code, 6 runs (100 atoms): 125 to 607 s each on 16 vCPUs (AMD EPYC, Intel Xeon).", "levels of the glass in the DFT code, once with HSE06 and twice with dielectric-dependent PBE0, 6 runs (100 atoms): 281 to 528 s each on 16 vCPUs (AMD EPYC).", "melt and quench of the insulator on the channel with PET-MAD, 10 runs (277 atoms): 1,142 to 1,616 s each on 16 vCPUs (AMD EPYC).", "r²SCAN relaxation of the stack in the DFT code, 10 runs (367 atoms): 373 to 1,009 s each on 16 vCPUs (AMD EPYC, Intel Xeon)."]}